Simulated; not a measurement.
{"formula": "Y2PTe", "space_group": "R-3m", "property": "relaxed structure and formation energy", "method": {"name": "r²SCAN+rVV10", "program": "dft"}, "notes": ["A learned potential took the relaxation's first steps, and DFT finished it. No distortion of lower symmetry was looked for, except any that an order of spins or orbitals brings, so the crystal may be unstable against one.", "The values with spin–orbit coupling rest on a further run, with no atom moved. All the others leave it out.", "The hull is built from a list of measured and predicted phases of these elements, in the same method. Most of those were relaxed by a learned potential and then loosely by DFT, which in a few left the potential's cell as it was.", "In our tests the cohesive energies of 22 transition metals missed by 0.4 eV per atom on average, and a compound carries its elements' errors in proportion.", "The states at the Fermi level are averaged over about 0.1 eV.", "The formation energy is relative to hcp Y (ferromagnetic in r²SCAN+rVV10, unlike the real metal; the moments lower that metal by about 40 meV per Y atom), black P (measured enthalpies usually start from red P or else from white P, which lies higher) and trigonal Te."], "values": {"formation_energy_eV_per_atom": -1.823, "energy_above_hull_meV_per_atom": 15, "cohesive_energy_eV_per_atom": 5.51, "band_gap_eV": 0.0, "states_at_fermi_level_per_eV_per_atom": 0.37, "unenhanced_sommerfeld_coefficient_mJ_per_K2_per_mol_of_atoms": 0.88, "density_g_per_cm3": 5.44, "volume_Å3_per_atom": 25.67, "magnetic_order": "none", "formation_energy_with_spin_orbit_eV_per_atom": -1.819, "band_gap_with_spin_orbit_eV": 0.0, "states_at_fermi_level_with_spin_orbit_per_eV_per_atom": 0.37, "dimensions_of_bonding": 3, "is_polar": false, "nearest_neighbours_Å": {"Y–P": 2.8, "Y–Te": 3.12}, "neighbours": {"Y": "3 P at 2.80 Å and 3 Te at 3.12 Å [YP₃Te₃ octahedron, angles 82 to 95°]", "P": "6 Y at 2.80 Å", "Te": "6 Y at 3.12 Å"}, "shortest_distances_of_other_pairs_Å": {"Y–Y": 3.8}, "lowest_mixture_of_other_formulas": [{"formula": "Y3P2Te", "space_group": "P6_3/mmc", "share_of_atoms": 0.667, "formation_energy_eV_per_atom": -1.874, "structure_is_by_analogy": true}, {"formula": "Y6PTe5", "space_group": "C2/m", "share_of_atoms": 0.333, "formation_energy_eV_per_atom": -1.667, "structure_is_by_analogy": true}], "energy_above_that_mixture_meV_per_atom": -18}, "structure": {"cell": {"a": 4.11, "c": 21.055}, "sites": [["Y", "6c", 0, 0, 0.263], ["P", "3a", 0, 0, 0], ["Te", "3b", 0, 0, 0.5]], "relaxed_in": "r²SCAN+rVV10", "before_relaxation": {"source": "a calculated one from the Alexandria database", "space_group": "R-3m", "cell": {"a": 4.12, "c": 21.239}, "sites": [["Y", "6c", 0, 0, 0.2634], ["P", "3a", 0, 0, 0], ["Te", "3b", 0, 0, 0.5]]}}, "notes_on_the_results": {"notes": ["Through its 3 P and 3 Te, Y shares edges with 12 Y, and corners with 6 Y (Y–P/Te–Y 180°).", "The crystal lies 15 meV per atom above another structure of this formula, one built by analogy with a form of Y₂CTe, in space group P6_3/mmc. That structure has a formation energy of −1.838 eV per atom and 25.7 Å³ per atom, and is listed with 8 atoms in its primitive cell. On its own mesh of k-points, that structure's gap is zero in r²SCAN+rVV10.", "The relaxed crystal is itself among the listed phases, one built by analogy with a form of Y₂PS.", "No lower state came from starting with parallel spins."], "on_the_method": {"known_error": "On compounds with a large volume per atom in our tests, it missed measured formation enthalpies by 0.06 eV per atom and volumes by 1.7% on average. Its competing phases and elements may have used any of our builds. Put on one zero, their energies agreed within 0.13 meV per atom in nine of ten, but about one magnetic run in fifty ended in another state."}}, "run_times": {"relaxation_and_ground_state": ["The learned potential PET-MAD, first guess at the structure, which DFT may not use (4 atoms): 13 s on 4 vCPUs (AMD EPYC).", "r²SCAN+rVV10 single point, 4 runs (4 atoms): from 7 s (392 k-points, light settings) to 18 s (392 k-points, spin-polarised, light settings) on 4 vCPUs (Intel Xeon), summing to 54 s.", "r²SCAN+rVV10 relaxation (4 atoms, 392 k-points, 5 steps): 19 s on 4 vCPUs (Intel Xeon).", "r²SCAN+rVV10 relaxation (4 atoms, 2,048 k-points, 4 steps): 8 s on 16 vCPUs (AMD EPYC).", "r²SCAN+rVV10 single point with band energies (4 atoms, 500 k-points, bands at 213 k-points): 19 s on 4 vCPUs (Intel Xeon).", "r²SCAN+rVV10 single point with density of states (4 atoms, 1,372 k-points): 25 s on 4 vCPUs (Intel Xeon).", "r²SCAN+rVV10+SOC single point with density of states (4 atoms, 1,372 k-points): 8 s on 16 vCPUs (AMD EPYC).", "Together these used 13 vCPU-minutes."]}}